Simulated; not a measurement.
{"formula": "NaTl2PaSe4", "space_group": "P2/m", "property": "relaxed structure and formation energy", "method": {"name": "r²SCAN+rVV10", "program": "dft", "known_error": "On compounds of Pa to Cm in our tests, with or without rVV10, it missed over 50 measured formation enthalpies by 0.07 to 0.08 eV per atom and 147 volumes by 2.2% on average. Its competing phases and elements may have used any of our builds. Put on one zero, their energies agreed within 0.13 meV per atom in nine of ten, but about one magnetic run in fifty ended in another state."}, "notes": ["A learned potential took the relaxation's first steps, and DFT finished it. No distortion of lower symmetry was looked for, except any that an order of spins or orbitals brings, so the crystal may be unstable against one.", "The values with spin–orbit coupling rest on a further run, with no atom moved. All the others leave it out. With Pa to Cm we haven't tested the coupling's effect on the formation energy against measurement, and it can differ much between functionals and between programs.", "The hull is built from a list of measured and predicted phases of these elements, in the same method. Most of those were relaxed by a learned potential and then loosely by DFT, which in a few left the potential's cell as it was.", "In our tests the cohesive energies of Th to Cm missed by up to 1 eV per atom.", "Without spin–orbit coupling, which lowers free atoms of Tl, Pb, Bi and Po, the cohesive energy is too high.", "A label such as Tl1 counts that element's sites, in the structure's order.", "The formation energy is relative to bcc Na, hcp Tl, tetragonal Pa and trigonal Se.", "Our list of phases has no other structure of this formula, so none was compared.", "Few compounds of Pa have been made, so a missing competing phase is likelier than usual.", "Protactinium has no stable isotope, so this crystal is radioactive.", "Without spin–orbit coupling, a narrow gap in r²SCAN+rVV10 of a compound of Sb, Te, Hg or Tl can be too wide as well as too narrow.", "With spin–orbit coupling a gap in r²SCAN+rVV10 is usually too narrow, so it needn't be nearer the real one than the gap without."], "structure": {"cell": {"a": 7.142, "b": 4.233, "c": 7.959, "beta": 107.1}, "sites": [["Na", "1a", 0, 0, 0], ["Tl", "1f", 0, 0.5, 0.5], ["Tl", "1g", 0.5, 0, 0.5], ["Pa", "1e", 0.5, 0.5, 0], ["Se", "2m", 0.2798, 0, 0.7954], ["Se", "2n", 0.2644, 0.5, 0.2086]], "relaxed_in": "r²SCAN+rVV10", "before_relaxation": {"source": "a calculated one from the Alexandria database", "space_group": "P2/m", "cell": {"a": 7.315, "b": 4.291, "c": 8.011, "beta": 107.14}, "sites": [["Na", "1a", 0, 0, 0], ["Tl", "1f", 0, 0.5, 0.5], ["Tl", "1g", 0.5, 0, 0.5], ["Pa", "1e", 0.5, 0.5, 0], ["Se", "2m", 0.2847, 0, 0.7975], ["Se", "2n", 0.268, 0.5, 0.2076]]}}, "values": {"formation_energy_eV_per_atom": -1.136, "energy_above_hull_meV_per_atom": 0, "cohesive_energy_eV_per_atom": 4.07, "band_gap_eV": 0.81, "gap_is_direct": false, "least_direct_gap_eV": 1.09, "density_g_per_cm3": 7.07, "volume_Å3_per_atom": 28.75, "magnetic_order": "none", "formation_energy_with_spin_orbit_eV_per_atom": -1.108, "band_gap_with_spin_orbit_eV": 0.59, "least_direct_gap_with_spin_orbit_eV": 0.93, "dimensions_of_bonding": 3, "is_polar": false, "nearest_neighbours_Å": {"Pa–Se": 2.69, "Na–Se": 2.93, "Tl–Se": 3.19}, "neighbours": {"Na": "6 Se (2 at 2.93 and 4 at 2.99 Å) [NaSe₆ octahedron, angles 83 to 97°]", "Tl1": "6 Se (4 at 3.35 and 2 at 3.39 Å) [TlSe₆ octahedron, angles 78 to 102°]", "Tl2": "6 Se (2 at 3.19 and 4 at 3.22 Å) [TlSe₆ octahedron, angles 75 to 105°]", "Pa": "6 Se (2 at 2.69 and 4 at 2.85 Å) [PaSe₆ octahedron, angles 84 to 96°]", "Se1": "2 Pa at 2.85 Å, 1 Na at 2.93 Å and 3 Tl (1 at 3.19 and 2 at 3.35 Å)", "Se2": "1 Pa at 2.69 Å, 2 Na at 2.99 Å and 3 Tl (2 at 3.22 and 1 at 3.39 Å)"}, "lowest_mixture_of_other_formulas": [{"formula": "Tl3PaSe4", "space_group": "Cmmm", "share_of_atoms": 0.667, "formation_energy_eV_per_atom": -0.936, "structure_is_from": "Alexandria"}, {"formula": "Na3PaSe4", "space_group": "P2/c", "share_of_atoms": 0.333, "formation_energy_eV_per_atom": -1.528, "structure_is_by_analogy": true}], "energy_above_that_mixture_meV_per_atom": -3}, "notes_on_the_results": {"notes": ["Through its 6 Se, Na shares edges with 2 Na, 6 Tl and 4 Pa, and corners with 6 Tl. Through its 6 Se, Tl1 shares edges with 4 Na, 6 Tl and 2 Pa, and corners with 6 Pa. Through its 6 Se, Tl2 shares edges with 2 Na, 6 Tl and 4 Pa, and corners with 6 Na. Through its 6 Se, Pa shares edges with 4 Na, 6 Tl and 2 Pa, and corners with 6 Tl.", "The relaxed crystal is itself among the listed phases, one from Alexandria.", "No moments survive from a start with parallel spins.", "The band gap is indirect, from the zone-boundary point k = (0, 0, 0.5) to the zone-boundary point k = (0.5, 0.5, −0.5). The least direct gap lies at the zone-boundary point k = (0, 0, 0.5). Here k is in the reciprocal axes of the conventional cell."]}, "run_times": {"relaxation_and_ground_state": ["The learned potential PET-MAD, first guess at the structure, which DFT may not use (8 atoms): 14 s on 4 vCPUs (AMD EPYC).", "r²SCAN+rVV10 single point, 2 runs (8 atoms): 12 s (54 k-points) and 15 s (36 k-points, spin-polarised) on 4 vCPUs (Intel Xeon).", "r²SCAN+rVV10 single point (8 atoms, 256 k-points): 5 s on 16 vCPUs (AMD EPYC).", "r²SCAN+rVV10 relaxation, 2 runs (8 atoms): 7 s (168 k-points, 2 steps) and 12 s (80 k-points, 7 steps) on 16 vCPUs.", "r²SCAN+rVV10 single point with band energies (8 atoms, 100 k-points, bands at 170 k-points): 5 s on 16 vCPUs (AMD EPYC).", "r²SCAN+rVV10 single point with band energies (8 atoms, 100 k-points, bands at 29 k-points): 23 s on 4 vCPUs (Intel Xeon).", "r²SCAN+rVV10+SOC single point with band energies, 2 runs (8 atoms, 54 k-points): 9 s (with a search for the band edges over many further k-points) and 11 s (bands at 13 k-points) on 16 vCPUs (AMD EPYC).", "Together these used 17 vCPU-minutes."]}}